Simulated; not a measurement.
{"material": "amorphous Nb₂O₅", "defect": "Hf in place of Nb", "method": "These results are calculated by density functional theory, in the hybrid HSE06 unless a key names another functional. The film is modelled by 6 periodic cells, with no surface, which were chosen from 8 for a low energy and a wide gap. First the learned potential PET-MAD-S 1.6 quenched them from the melt at about 60 K/ps, with springs to keep hot anions from pairing. r²SCAN then aged each by keeping whichever of over 100 local disturbances lowered it, and r²SCAN+rVV10 relaxed it to zero stress. Plain r²SCAN then relaxed its atoms once more. Each site is a random Nb atom of a cell. The film only relaxes about the defect, and isn't melted or annealed with it, so an impurity that was there during growth may be bonded otherwise. Our plane-wave PAW DFT code relaxed each charge at fixed volume and spin, first in r²SCAN (500 eV) from distorted starts and from the neighbouring charges' structures, and then in HSE06 (450 eV) from the best of those, at Γ. Spin–orbit coupling and zero-point motion are left out. Charged cells have Kumagai and Oba's correction, and vertical levels that of Gake et al., both in our own code, with the film's dielectric constants from perturbation theory in r²SCAN, at Γ in one to three of its cells.", "known_error": "In our tests, mostly on vacancies, H and main-group guests in oxides and nitrides, a site's thermodynamic level in HSE06 moved by 0.05 eV in VASP at the same structures (root mean square), by 0.2 in a cell four times as large, and by 0.2 with 60% more starts, which moved a mean of six sites by 0.1. Most hardly moved, and a few by 1 eV or more. Those starts moved HSE06's vertical levels by 0.4 eV, and formation energies in both HSE06 and r²SCAN by 0.2, apart from two sites in Si₃N₄. Where we compared them, HSE06's gaps of such cells lay from about 1.5 eV under measured ones (SiO₂ and AlN) to about 1 over (Nb₂O₅), so whether a level near an edge is in a real film's gap isn't settled.", "check_against_measurements": "In HSE06, eleven vertical levels in amorphous oxides were 0.9 eV from measured absorption, photoemission and detrapping energies (root mean square), which misses our bar of 0.6, though an absorption also has the attraction that these leave out. The error in a change was 1.2 eV, against 2.1 for predicting none. HSE06's thermodynamic levels in two silicate glasses failed against redox potentials in melts: under 80% of pairs were in order, and changes were worse than predicting none. A melt compensates each charge and these cells don't, and the errors follow the defect's charge, by about 1 eV for each unit.", "warnings": ["Some of these results are doubtful; see the notes after them."], "definitions": "A level is the Fermi level at which two relaxed charges are equal in energy, whatever barrier lies between them. A vertical level keeps the atoms of its first charge, and has no attraction between electron and hole. Each method's edges are its own highest filled and lowest empty levels of the same cell with nothing added. They can be tail states, and they and the film's own traps can lie on the miscoordinated atoms that a fast quench leaves. U is the level at which a charge gains an electron less that at which it loses one. It is given only at sites where every carrier is on or beside the defect, and the spin on the Hf changes in both steps with no bond between anions made or broken, so its mean needn't be the difference of the mean levels. A carrier counts as spread if under about half of it lies in a sphere of 15 atoms' volume. So small a cell can't hold a shallow, hydrogen-like state. A state with no unpaired electron is spin-restricted. Each method has its own state of each charge, which is the lowest that it found, except that one with a spread carrier has to be 0.7 eV lower to count, and one with a carrier trapped elsewhere 0.5 eV. Charges that weren't tried can be lower, as the film itself can trap further carriers. A bond is any contact within 0.45 Å of the covalent radii's sum that no third atom bridges at over 80°. Formation energies have the Fermi level at the method's own valence edge, and exchange atoms with hcp Hf and bcc Nb. They leave out what the glass itself gained, where undoing the defect shows a gain. If the Hf held all the change, its formal valence would be the charge plus 5.", "charges_tried": ["0", "−1", "−2"], "sites": 6, "levels": [{"charges": "0/−1", "above_valence_edge_in_hse06_ev": {"mean": 1.06, "standard_deviation": 0.27, "sites": 6}, "below_conduction_edge_in_hse06_ev": {"mean": 3.25, "standard_deviation": 0.27, "sites": 6}, "above_valence_edge_by_site_in_hse06_ev": [0.88, 1.42, 1.29, 0.7, 1.15, 0.91], "above_valence_edge_where_all_carriers_are_on_or_beside_the_defect_in_hse06_ev": {"mean": 0.91, "standard_deviation": 0.19, "sites": 4}, "above_valence_edge_in_r2scan_ev": {"mean": 0.43, "standard_deviation": 0.26, "sites": 6}, "notes_on_hse06": ["At 4 of the 6 sites the spin changes on the atoms beside the Hf, and hardly on the Hf itself.", "At 2 of the 6 sites a carrier lies mainly on the film's atoms beyond the defect's first neighbours at charge 0, in a trap that the film has anyway or that the defect made."]}, {"charges": "−1/−2", "above_valence_edge_in_hse06_ev": {"mean": 4.06, "standard_deviation": 0.11, "sites": 6}, "below_conduction_edge_in_hse06_ev": {"mean": 0.25, "standard_deviation": 0.1, "sites": 6}, "above_valence_edge_by_site_in_hse06_ev": [4.02, 4.01, 4.19, 4.21, 3.92, 4.02], "above_valence_edge_in_r2scan_ev": {"mean": 3.22, "standard_deviation": 0.07, "sites": 6}, "notes_on_hse06": ["At all 6 sites a carrier lies mainly on the film's atoms beyond the defect's first neighbours at charge −2, in a trap that the film has anyway or that the defect made."]}], "vertical_levels": [{"from_charge": "0", "to_charge": "−1", "above_valence_edge_in_hse06_ev": {"mean": 2.7, "standard_deviation": 0.29, "sites": 4}, "below_conduction_edge_in_hse06_ev": {"mean": 1.59, "standard_deviation": 0.28, "sites": 4}, "above_valence_edge_by_site_in_hse06_ev": [2.62, null, null, 2.42, 3.12, 2.65], "notes_on_hse06": ["At 2 of the 6 sites there is no value, as a carrier lay away from the defect, the orbital nearest the gap wasn't the defect's, the changed state wasn't found on it, or a calculation failed. The mean leaves such sites out."]}], "states_in_hse06": [{"charge": "0", "sites_by_where_its_carriers_lie": {"on or beside the defect": 4, "some trapped elsewhere in the film": 2}, "sites_where_it_is_the_lowest_of_the_charges_tried_somewhere_in_the_gap": 6, "sites_by_unpaired_electrons": {"1": 6}, "sites_by_element_with_most_spin": {"O": 6}, "the_guests_spin_and_bonds_are_of": "the 4 of these sites with no carrier elsewhere", "spin_on_the_added_Hf_where_the_state_has_unpaired_electrons": {"mean": -0.01, "standard_deviation": 0.0, "sites": 4}, "bonds_of_the_added_Hf": {"O": {"mean_number": 6.2, "mean_length_angstrom": 2.09}}, "formation_energy_in_r2scan_ev": {"mean": -0.03, "standard_deviation": 0.23, "sites": 6}}, {"charge": "−1", "sites_where_it_is_the_lowest_of_the_charges_tried_somewhere_in_the_gap": 6, "sites_by_unpaired_electrons": {"0": 6}, "bonds_of_the_added_Hf": {"O": {"mean_number": 6.0, "mean_length_angstrom": 2.08}}, "formation_energy_in_r2scan_ev": {"mean": 0.39, "standard_deviation": 0.09, "sites": 6}}, {"charge": "−2", "sites_by_where_its_carriers_lie": {"some trapped elsewhere in the film": 6}, "sites_where_it_is_the_lowest_of_the_charges_tried_somewhere_in_the_gap": 6, "sites_by_unpaired_electrons": {"1": 6}, "sites_by_element_with_most_spin": {"Nb": 6}, "spin_on_the_added_Hf_where_the_state_has_unpaired_electrons": {"mean": 0.0, "standard_deviation": 0.0, "sites": 6}, "bonds_of_the_added_Hf": {"O": {"mean_number": 6.0, "mean_length_angstrom": 2.08}}, "formation_energy_in_r2scan_ev": {"mean": 3.61, "standard_deviation": 0.13, "sites": 6}}], "film": {"cells": 6, "atoms_in_a_cell": {"Nb": 30, "O": 75}, "atoms_of_all_its_cells_by_number_of_bonds_in_r2scan": {"Nb": {"4": 2, "5": 55, "6": 112, "7": 11}, "O": {"1": 3, "2": 316, "3": 127, "4": 4}}, "density_in_r2scan_rvv10_g_per_cm3": 4.32, "static_dielectric_constant_in_r2scan": 28.46, "electronic_dielectric_constant_in_r2scan": 4.97, "gap_in_hse06_ev": 4.31, "gap_in_r2scan_ev": 3.21, "cells_found_to_trap_one_hole_stably_with_nothing_added_in_hse06": "6 of 6", "level_of_that_hole_above_valence_edge_in_hse06_ev": {"mean": 1.13, "standard_deviation": 0.15, "sites": 6}, "cells_found_to_trap_one_electron_stably_with_nothing_added_in_hse06": "6 of 6", "level_of_that_electron_above_valence_edge_in_hse06_ev": {"mean": 3.94, "standard_deviation": 0.12, "sites": 6}}, "notes_on_the_results": {"warnings": ["A later check found that this learned potential's quench tends to leave Nb₂O₅ too open. We haven't tested how that affects the defects."]}, "run_times": ["a batch of r²SCAN relaxations in our DFT code, 79 runs (105 atoms): 14 to 539 s each on 16 vCPUs (AMD EPYC).", "a batch of HSE06 relaxations in our DFT code, 31 runs (105 atoms): 42 to 1,479 s each on 16 vCPUs (AMD EPYC).", "a batch of HSE06 single points in our DFT code, 4 runs (105 atoms): 42 to 46 s each on 16 vCPUs (AMD EPYC)."]}